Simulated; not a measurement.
{"title": "H₃PO₄ breaking the Si–O back bond of (*O)₃Si(OH), on amorphous SiO₂ with 4.1 OH per nm², at site 1", "sort": "cleavage of a back bond", "process": "chemical etching, by neutral molecules or atoms in a vacuum, with no ions, light or solvent", "equation": "(*O)₃Si(OH) + H₃PO₄(g) → (*O)₂Si(OH)(OPO(OH)₂) + *OH", "notation": "A star marks an atom that is bound to the rest of the solid, a dot a dangling bond, and (g) one molecule or atom in the gas.", "surface": "amorphous SiO₂ with 4.1 OH per nm². The values are those of this slab's site 1 alone, and a glass's other sites can differ widely, even with the same formula.", "molecules": ["H₃PO₄, phosphoric acid"], "series": [{"series": "A molecule breaks one of a surface atom's bonds (the proton's relay: none; the surface: amorphous SiO₂ with 4.1 OH per nm²; the site: 1; the bond: to *O (a back bond); the atom's end groups: (OH); the atom's bonds to the solid: 3)", "what_changes": "the etchant", "here": "H₃PO₄"}, {"series": "A molecule breaks one of a surface atom's bonds (the etchant: H₃PO₄; the proton's relay: none; the atom's end groups: (OH); the atom's bonds to the solid: 3; the kind of bond: one to the solid)", "what_changes": "the surface and its site, and where an atom has unlike bonds the one that breaks", "here": "amorphous SiO₂ with 4.1 OH per nm²; site 1; (*O)₃Si(OH); bond to *O (a back bond)"}, {"series": "A molecule breaks one of a surface atom's bonds (the etchant: H₃PO₄; the proton's relay: none; the surface: amorphous SiO₂ with 4.1 OH per nm²; the site: 1; the atom's end groups at first: (OH); the kind of bond: one to the solid; the earlier steps' gas: H₂O)", "what_changes": "the number of earlier steps on that atom", "here": "0, (*O)₃Si(OH), bond to *O (a back bond)"}], "method": {"slab": "The slab was cut from a glass that the learned potential PET-MAD-S 1.6 quenched from the melt, and that r²SCAN+rVV10 relaxed to zero stress. Its lower part is held, and the cut bonds there are capped with H or OH. That potential chose which silanols to condense, and annealed the top, and r²SCAN+rVV10 then chose among several forms. For this record DFT relaxed all but the 34 held atoms of the slab's 101 (Si₂₉H₁₂O₆₀), in a periodic cell of 12.05 by 12.04 Å at 91° (1.45 nm²) that is 27.5 Å high. The cell's sides and the held atoms' places were set beforehand, with our DFT code, another plane-wave PAW code.", "dft": "Plane-wave PAW DFT in VASP 6.6.1, with a cutoff of 500 eV, the Γ point alone, Gaussian smearing of 0.01 eV and a dipole correction. Each gas is one molecule in a box, at the same cutoff. The PAW datasets are VASP's H_GW, O_GW_new, P_h and Si, whose projectors are applied in real space on slabs. Structures were converged on r²SCAN+rVV10's own forces, to 0.03 eV/Å unless a doubt says otherwise, by our optimiser, in which a learned potential only chooses the next point. A few later relaxations took BFGS steps instead. Each energy is then a single point from a fresh start, with its total moment held at a whole number. Where a closed shell on a slab had orbitals that polarise easily, or a narrow gap, a start with opposed moments was tried too, and a triplet if that won, if the gap was narrow or, in r²SCAN+rVV10, if one atom had filled and empty levels close together. A molecule with a small gap was tried at other total moments. Other methods began from r²SCAN+rVV10's moments, and on a slab kept an open shell's total. The lowest state is given, and that search can miss a lower one. The values in HSE06-D3(BJ), rev-vdW-DF2 and RPBE are such single points on r²SCAN+rVV10's structures, and not those methods' own minima or saddles. RPBE has no dispersion term, so can put a state that dispersion binds, as it does a large adsorbed molecule, far too high. Short launches in RPBE start each run, seed its spins, and print the charges of r²SCAN+rVV10's orbitals, which they then hold still. Their energies and forces, of which VASP can warn, aren't used. HSE06's exact exchange is on VASP's coarser grid (PRECFOCK = Fast), which by an estimate puts about 1% of such cases off by 0.02 to 0.05 eV, or over 10% of a small value.", "search": "Paths were searched with the potential PET-MAD (PET-MAD-S 1.6, learned from r²SCAN without spin), with D3(BJ) added. From 3 choices of reacting atoms it relaxed 179 poses with the bonds half made, tried to climb from 26 of them to saddles, and drove the bonds from 16 other starts, and found 29 paths, repeats included. 4 of the lowest paths were then tried in DFT. The record gives one that runs downhill from the gas if there is one, and otherwise the lowest, preferring those without side reactions. Each saddle has a negative curvature in DFT, and was followed down on both sides. A lower path, or another reaction altogether, may exist. Any barrier between the gas and the path's start wasn't searched for in DFT. Beside those counts, a second search from 40 new starts, with another learned potential, offered DFT two further paths. The lowest product was also sought by a second search, from new starts.", "clusters": "A value “on a cluster” is the slab's in HSE06-D3(BJ), plus the named method's less HSE06-D3(BJ)'s on H9O8PSi2, which is cut from each structure around the reacting atoms, with H on its 5 cut bonds. A gas is its own cluster. Those runs are PySCF's, all-electron and scalar-relativistic (X2C), with density fitting and no counterpoise correction. The functionals are in x2c-TZVPPall with added diffuse functions, and the VV10 and rVV10 terms are evaluated on densities that were converged without them. CCSD(T) is on restricted Hartree–Fock orbitals in x2c-TZVPPall, with a frozen core, and without the empty natural orbitals that MP2 and HSE06 hardly fill. MP2 adds those orbitals and the step to x2c-QZVPPall with diffuse functions, without extrapolating. Whatever the cluster leaves out, such as most of a molecule's binding by dispersion, stays the hybrid's. As a test of the cut, the change from r²SCAN+rVV10 to HSE06-D3(BJ) in the barrier differs by 0.00 eV between cluster and slab, or 0% of that value. In six steps of deposition, ωB97M-V's values on a cluster lay a mean 0.07 eV (6%) from its values on the whole slab in our DFT code, mostly binding more, and 0.19 eV (25%) for one adsorption.", "zero_point_terms": "They are harmonic, from the vibrations of 15 atoms at and around the reacting bonds, with all the others held. DFT's are from central differences of 0.03 Å, which soften the turning of an X–H, so that a free H₂'s or HF's reads up to about 200i cm⁻¹. "}, "known_errors": ["Where 17 saddles from the same search were set against experiments, mostly for small molecules on silicon and metals, r²SCAN+rVV10's energy from the gas was off by 0.38 eV on average (70% of their mean size), and too low in 16. Against seven measured activation energies of eliminations from silanes, halodisilanes and germanes in the gas, r²SCAN+rVV10 with zero-point terms was off by 0.18 eV on average (8%), and missed our mark on the changes between like reactions (0.28 eV off, or about 100% of their mean size). On those molecules ωB97M-V (7%) and CCSD(T) (5%) met our marks. The highest step of one atom's removal didn't predict the measured activation energies of eight whole etches of Si and SiO₂, and missed our mark. Three of those, all by halogens or their atoms, had a stage for which no path to a stable product was found, and the other five were off by 0.8 eV on average (about 80%). These checks, and any counts of repeated searches, are from calculations in our DFT code, another code. The quickest 26 of 28 steps that were searched afresh in both codes had the same sort of outcome, though in one a search found only a part of the path. Their r²SCAN+rVV10 barriers and other energies differed by a mean 0.018 eV (under 2%), and by at most 0.05 eV but for two reaction energies (0.13 and 0.28 eV), whose searches probably found different products. The other 2 weren't compared.", "In a random 44 steps with a whole barrier, a harder search from another seed moved that by a mean 0.04 eV (3%), and lowered no highest saddle by over 0.05 eV, but in two it found only a barrier 0.3 or 0.5 eV (5 or 48%) higher. Of eight with a partial or stray path, it lowered one by 1.05 eV (75% of those barriers' mean). Of 11 with no barrier, it gave a saddle in one. ", "Energies are electronic ones, extrapolated to no smearing, with no zero-point, thermal or entropy terms and no spin–orbit coupling. They hold for this slab and coverage, and the slab's size wasn't varied for this case."], "doubts": ["This is one patch of 1.5 nm² of one glass, whose sites differ from each other and from other patches'. It has strained small rings, and hollows about 5 Å deep.", "Some of these results are doubtful; see the notes after them."], "reacting_bonds": {"mechanism_searched": "The reacting Si atom gains OPO(OH)₂, and the O atom from which it parts gains H.", "site_and_mechanism": "directly", "bonds_to_form": ["Si74–O103", "O63–H107"], "bonds_to_break": ["O104–H107", "Si74–O63"]}, "outcome": "One saddle was found on the path.", "values": [{"quantity": "barrier", "definition": "The energy of the saddle less that of the adsorbed complex. The path itself starts 0.53 eV above the latter, and no barrier between those two was calculated.", "eV": {"r²SCAN+rVV10": 1.11, "CCSD(T) on a cluster": 1.18, "HSE06-D3(BJ)": 1.19, "rev-vdW-DF2": 1.07, "RPBE": 0.92, "ωB97M-V on a cluster": 1.12}, "agreement": "The slab's 3 methods with dispersion span 0.12 eV, or 11% of r²SCAN+rVV10's value.", "zero_point_term_to_add_eV": {"r²SCAN+rVV10": -0.01}}, {"quantity": "saddle's energy from the gas", "definition": "The energy of the saddle less that of the reactants apart. It's negative where the saddle lies below the gas's level.", "eV": {"r²SCAN+rVV10": -0.36, "CCSD(T) on a cluster": -0.25, "HSE06-D3(BJ)": -0.32, "rev-vdW-DF2": -0.32, "RPBE": 0.64, "ωB97M-V on a cluster": -0.33}, "agreement": "The slab's 3 methods with dispersion agree on the sign, and span 0.04 eV, or 11% of r²SCAN+rVV10's value. RPBE, without dispersion, has the opposite sign to r²SCAN+rVV10.", "zero_point_term_to_add_eV": {"r²SCAN+rVV10": 0.04}}, {"quantity": "reverse barrier", "definition": "The energy of the saddle less that of the path's end.", "eV": {"r²SCAN+rVV10": 1.03, "CCSD(T) on a cluster": 1.06, "HSE06-D3(BJ)": 1.05, "rev-vdW-DF2": 0.97, "RPBE": 1.45, "ωB97M-V on a cluster": 1.0}, "agreement": "The slab's 3 methods with dispersion span 0.08 eV, or 8% of r²SCAN+rVV10's value.", "zero_point_term_to_add_eV": {"r²SCAN+rVV10": 0.0}}, {"quantity": "adsorption energy", "definition": "The energy of the adsorbed complex less that of the reactants apart. It's negative where the gas binds, before it reacts. Only places near the reacting sites were searched.", "eV": {"r²SCAN+rVV10": -1.47, "CCSD(T) on a cluster": -1.43, "HSE06-D3(BJ)": -1.5, "rev-vdW-DF2": -1.38, "RPBE": -0.28, "ωB97M-V on a cluster": -1.44}, "agreement": "The slab's 3 methods with dispersion agree on the sign, and span 0.12 eV, or 8% of r²SCAN+rVV10's value. RPBE, without dispersion, has the same sign as r²SCAN+rVV10.", "zero_point_term_to_add_eV": {"r²SCAN+rVV10": 0.05}}, {"quantity": "reaction energy", "definition": "The energy of the path's end less that of the reactants apart. It's negative where the step releases energy. The product is the minimum in which this path ends, and may not be the lowest.", "eV": {"r²SCAN+rVV10": -1.39, "CCSD(T) on a cluster": -1.31, "HSE06-D3(BJ)": -1.36, "rev-vdW-DF2": -1.29, "RPBE": -0.81, "ωB97M-V on a cluster": -1.33}, "agreement": "The slab's 3 methods with dispersion agree on the sign, and span 0.10 eV, or 7% of r²SCAN+rVV10's value. RPBE, without dispersion, has the same sign as r²SCAN+rVV10.", "zero_point_term_to_add_eV": {"r²SCAN+rVV10": 0.03}}, {"quantity": "reaction energy to the lowest product found", "definition": "The same equation's energy, to the lowest product found, which was built from another form of it by exchanging the places of unlike groups on one or two atoms, and relaxed by DFT. No path to that product was calculated. This case's series take this value. Its route or site: directly. In it Si74 is bonded to O77, O63, O98 and O103; O78 is bonded to H107 and Si71; O103 is bonded to P102 and Si74; O104 is bonded to P102; H107 is bonded to O78.", "eV": {"r²SCAN+rVV10": -2.02, "HSE06-D3(BJ)": -2.07, "rev-vdW-DF2": -1.94, "RPBE": -1.19}, "agreement": "The slab's 3 methods with dispersion agree on the sign, and span 0.13 eV, or 6% of r²SCAN+rVV10's value. RPBE, without dispersion, has the same sign as r²SCAN+rVV10."}], "rate_constants": {"about": "log₁₀ of rates in s⁻¹ over one saddle at one site, by harmonic transition-state theory. Each takes its method's energies, and r²SCAN+rVV10's quantum vibrations of the atoms that the zero-point terms cover, with those under 50 cm⁻¹ raised to that. The spread is that of the methods with dispersion. It isn't the whole error, since tunnelling, other paths, anharmonic motion and the other atoms' entropy are left out. None is given where a barrier is too low for the theory, or from a molecule that the method binds by under 3kT. They haven't been checked against measurements, and aren't rates of growth or etching.", "tables": [{"of": "From the gas over the saddle. It's for a free site and an ideal gas at 1 Torr, and holds while adsorbed molecules mostly desorb again. None is given where they would mostly fill the site.", "rates": [{"celsius": 250, "log10_per_second": {"r²SCAN+rVV10": null, "CCSD(T) on a cluster": null, "HSE06-D3(BJ)": null, "rev-vdW-DF2": 2.1, "RPBE": -7.1, "ωB97M-V on a cluster": null}}, {"celsius": 600, "log10_per_second": {"r²SCAN+rVV10": 1.4, "CCSD(T) on a cluster": 0.8, "HSE06-D3(BJ)": 1.1, "rev-vdW-DF2": 1.1, "RPBE": -4.4, "ωB97M-V on a cluster": 1.2}, "spread_in_decades": 0.6}]}, {"of": "From the adsorbed complex over the saddle. The molecule can desorb instead, so this doesn't rank gases by how readily they react.", "rates": [{"celsius": 25, "log10_per_second": {"r²SCAN+rVV10": -6.2, "CCSD(T) on a cluster": -7.4, "HSE06-D3(BJ)": -7.6, "rev-vdW-DF2": -5.5, "RPBE": -3.0, "ωB97M-V on a cluster": -6.3}, "spread_in_decades": 2.1}, {"celsius": 250, "log10_per_second": {"r²SCAN+rVV10": 1.9, "CCSD(T) on a cluster": 1.2, "HSE06-D3(BJ)": 1.1, "rev-vdW-DF2": 2.3, "RPBE": 3.7, "ωB97M-V on a cluster": 1.8}, "spread_in_decades": 1.2}, {"celsius": 600, "log10_per_second": {"r²SCAN+rVV10": 6.2, "CCSD(T) on a cluster": 5.8, "HSE06-D3(BJ)": 5.7, "rev-vdW-DF2": 6.4, "RPBE": 7.3, "ωB97M-V on a cluster": 6.1}, "spread_in_decades": 0.7}]}, {"of": "Backwards from the path's end over the saddle.", "rates": [{"celsius": 25, "log10_per_second": {"r²SCAN+rVV10": -5.4, "CCSD(T) on a cluster": -6.0, "HSE06-D3(BJ)": -5.7, "rev-vdW-DF2": -4.4, "RPBE": -12.5, "ωB97M-V on a cluster": -5.0}, "spread_in_decades": 1.6}, {"celsius": 250, "log10_per_second": {"r²SCAN+rVV10": 2.0, "CCSD(T) on a cluster": 1.7, "HSE06-D3(BJ)": 1.8, "rev-vdW-DF2": 2.6, "RPBE": -2.1, "ωB97M-V on a cluster": 2.3}, "spread_in_decades": 0.9}, {"celsius": 600, "log10_per_second": {"r²SCAN+rVV10": 5.9, "CCSD(T) on a cluster": 5.7, "HSE06-D3(BJ)": 5.8, "rev-vdW-DF2": 6.2, "RPBE": 3.5, "ωB97M-V on a cluster": 6.0}, "spread_in_decades": 0.5}]}]}, "states": {"about": "All of these are r²SCAN+rVV10's, unless a key names another method. An atom's number is its place in the cell, and a bonded neighbour is any atom within about 1.3 times the sum of the covalent radii, which at a saddle can be a mere contact. Energies count from the surface before the step, with any arriving gas far away. An imaginary wavenumber is from DFT's curvature along a direction that the optimiser's model gave, so its size is roughly a lower limit. Stiff vibrations are the harmonic ones above 1300 cm⁻¹, of the atoms around the reacting bonds alone. A slab's gap and edges are those of the whole thin slab at its k-points, surface states and underside included, so they aren't the material's own. Where a molecule has no bound empty level, its LUMO is a state of its box. The dipole is the whole cell's, and is positive where its positive end is on top. Bader's charges are from VASP's smooth valence density, in basins that critic2 found, and in tests lay up to 0.23 e from those of our DFT code (about 6% of Si's, and 10% of H's). ", "in_order": [{"state": "the surface before the step", "is": "a minimum", "lengths_Å": {"Si74–O63": 1.65}, "stiff_vibrations_per_cm": [3450], "bonded_neighbours_Å": {"O63": "Si48 1.62, Si74 1.65", "Si74": "O98 1.59, O77 1.62, O78 1.64, O63 1.65"}, "bader_charges_e": {"O63": -1.62, "Si74": 3.23}, "gap_eV": {"r²SCAN+rVV10": 6.2, "HSE06-D3(BJ)": 7.32}, "band_edges_from_the_vacuum_eV": {"r²SCAN+rVV10": {"highest_filled": -8.14, "lowest_empty": -1.94}, "HSE06-D3(BJ)": {"highest_filled": -9.09, "lowest_empty": -1.78}}, "dipole_e_Å": -0.5, "angles_deg": {"Si74–O63–Si48": 128}}, {"state": "the arriving gas", "is": "a molecule of PH₃O₄", "lengths_Å": {"O104–H107": 0.96}, "stiff_vibrations_per_cm": [1322, 3795, 3797, 3801], "bonded_neighbours_Å": {"O103": "P102 1.46", "O104": "H107 0.96, P102 1.58", "H107": "O104 0.96"}, "bader_charges_e": {"O103": -1.48, "O104": -1.4, "H107": 0.66}, "homo_lumo_gap_eV": {"r²SCAN+rVV10": 6.86, "HSE06-D3(BJ)": 7.53}}, {"state": "the adsorbed complex", "is": "a minimum off the path, the lowest that was found with the gas whole, which may lie at another site", "energy_eV": -1.47, "lengths_Å": {"O104–H107": 0.98, "O103–H99": 1.49, "H108–O94": 1.73}, "stiff_vibrations_per_cm": [2688, 3276, 3468, 3560], "bonded_neighbours_Å": {"O94": "H95 0.97, Si72 1.63", "H99": "O98 1.02", "O103": "P102 1.48", "O104": "H107 0.98, P102 1.58", "H107": "O104 0.98", "H108": "O105 0.99"}, "bader_charges_e": {"O94": -1.49, "H99": 0.71, "O103": -1.48, "O104": -1.45, "H107": 0.68, "H108": 0.7, "sum over the atoms from the gas": -0.02}, "gap_eV": {"r²SCAN+rVV10": 5.78, "HSE06-D3(BJ)": 6.9}, "dipole_e_Å": -0.95}, {"state": "the path's start", "is": "a minimum", "energy_eV": -0.94, "lengths_Å": {"Si74–O103": 1.95, "O63–H107": 1.71, "O104–H107": 0.99, "Si74–O63": 1.7}}, {"state": "the saddle", "is": "a saddle", "energy_eV": -0.36, "lengths_Å": {"Si74–O103": 1.69, "O63–H107": 1.03, "O104–H107": 1.48, "Si74–O63": 2.27}, "angles_deg": {"O63–Si74–O103": 78, "O104–H107–O63": 161, "Si74–O63–H107": 105}, "stiff_vibrations_per_cm": [1356, 2571, 3349, 3762, 3827], "bonded_neighbours_Å": {"O63": "H107 1.03, Si48 1.62, Si74 2.27", "Si74": "O77 1.63, O78 1.64, O98 1.66, O103 1.69, O63 2.27", "O103": "P102 1.56, Si74 1.69", "O104": "P102 1.48", "H107": "O63 1.03"}, "bader_charges_e": {"O63": -1.53, "Si74": 3.23, "O103": -1.58, "O104": -1.47, "H107": 0.7, "sum over the atoms from the gas": -0.1}, "gap_eV": {"r²SCAN+rVV10": 6.02, "HSE06-D3(BJ)": 7.09}, "dipole_e_Å": -0.22}, {"state": "the path's end", "is": "a minimum", "energy_eV": -1.39, "lengths_Å": {"Si74–O103": 1.65, "O63–H107": 0.99, "O104–H107": 1.64, "Si74–O63": 4.53}, "stiff_vibrations_per_cm": [3284, 3319, 3795, 3824], "bonded_neighbours_Å": {"O63": "H107 0.99, Si48 1.58", "Si74": "O78 1.60, O98 1.62, O77 1.62, O103 1.65", "O103": "P102 1.57, Si74 1.65", "O104": "P102 1.47", "H107": "O63 0.99"}, "bader_charges_e": {"O63": -1.54, "Si74": 3.25, "O103": -1.58, "O104": -1.47, "H107": 0.74, "sum over the atoms from the gas": -0.09}, "gap_eV": {"r²SCAN+rVV10": 5.95, "HSE06-D3(BJ)": 6.94}, "dipole_e_Å": 0.14}]}, "structures": {"about": "Positions in Å of the reacting groups and the atoms that hold them, with the vacuum along +z. The minima and saddles are r²SCAN+rVV10's. The slab is periodic in its plane, so two bonded atoms may be printed a cell apart.", "the path's start": "Si48 7.64 2.44 11.96; O63 7.10 2.74 13.48; Si74 7.32 1.90 14.94; O77 6.17 0.74 15.11; O78 8.50 0.74 14.43; O98 8.30 2.40 16.17; P102 5.08 4.23 15.33; O103 6.02 3.12 15.71; O104 5.29 4.63 13.83; O105 5.14 5.51 16.18; O106 3.59 3.80 15.56; H107 5.99 4.04 13.47; H108 5.81 6.20 15.90; H109 3.46 2.85 15.41", "the saddle": "Si48 7.62 2.44 11.95; O63 6.94 2.77 13.38; Si74 7.41 1.82 15.39; O77 6.21 0.74 15.17; O78 8.62 1.12 14.51; O98 8.22 1.72 16.83; P102 5.03 3.63 15.54; O103 6.49 3.16 15.85; O104 4.73 3.62 14.09; O105 4.91 5.00 16.27; O106 4.02 2.76 16.39; H107 5.99 3.16 13.48; H108 5.70 5.56 16.07; H109 3.86 1.91 15.98", "the path's end": "Si48 7.45 2.58 11.99; O63 6.53 3.35 13.02; Si74 8.12 0.53 16.19; O77 7.03 0.22 15.03; O78 9.60 0.22 15.68; O98 7.88 -0.32 17.54; P102 6.71 3.01 16.73; O103 8.00 2.14 16.53; O104 5.87 3.21 15.54; O105 7.18 4.32 17.44; O106 5.99 2.17 17.88; H107 6.39 3.23 13.99; H108 7.13 5.11 16.84; H109 5.05 2.39 17.94"}, "notes_on_the_results": {"doubts": ["The path's start lies 0.53 eV above the adsorbed complex. No path up to it was converged, so a higher saddle may lie there."]}, "run_times": ["search for the lowest product with the learned potential PET-MAD and D3(BJ) (109 atoms): 755 s on 16 vCPUs (AMD EPYC).", "search for the step's paths with the learned potential PET-MAD and D3(BJ) (109 atoms): 4,527 s on 16 vCPUs (AMD EPYC).", "starts for a second search with the learned potential PET-MAD and D3(BJ) (109 atoms): 508 s on 8 vCPUs (AMD EPYC).", "searches for saddles and their ends with a learned potential, and not DFT (109 atoms): 140 s on one shared H100.", "single points on a second search's paths with the learned potential PET-MAD and D3(BJ) (109 atoms): 232 s on 4 vCPUs (AMD EPYC).", "first guesses at the step's saddles with the learned potential PET-MAD and D3(BJ) (109 atoms): 542 s on 16 vCPUs (AMD EPYC).", "relaxations with a learned potential, and not DFT (109 atoms): 59 s on one shared H100.", "checks of the proposed structures with the learned potential PET-MAD and D3(BJ) (109 atoms): 45 s on 8 vCPUs (AMD EPYC).", "single points of a molecule or a capped cluster in HSE06-D3(BJ), ωB97M-V, r²SCAN+rVV10, in a triple-zeta basis, in PySCF, 2 runs (8 to 12 atoms): 47 to 61 s each on 8 vCPUs (AMD EPYC).", "CCSD(T) of a molecule or a capped cluster in a triple-zeta basis, with MP2 in a quadruple-zeta one, in PySCF, 2 runs (8 to 12 atoms): 45 to 104 s each on 8 vCPUs (AMD EPYC).", "single points of a molecule or a capped cluster in HSE06-D3(BJ), ωB97M-V, r²SCAN+rVV10, in a triple-zeta basis, in PySCF, 3 runs (20 atoms): 118 to 134 s each on 16 vCPUs (AMD EPYC).", "CCSD(T) of a molecule or a capped cluster in a triple-zeta basis, with MP2 in a quadruple-zeta one, in PySCF, 3 runs (20 atoms): 1,992 to 2,269 s each on 16 vCPUs (AMD EPYC, Intel Xeon)."]}